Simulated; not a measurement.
{"series": "Selective deposition: Si₂H₆ [disilane], with no inhibitor, on two surfaces. The first is bare Si(100), with buckled dimers (p(2×2)), and the second is each member in turn", "what_changes": "the second surface", "about": "These values are gathered from the members' own records, and the series may have further members that aren't given here. A pair of members is compared in the methods that have both. The methods disagree on it if two put it in opposite orders, each by more than any stated margin, and it's otherwise too close to tell if one is within that margin. Signs are counted likewise. A percentage is null where the mean size is within the margin. Agreement between methods doesn't show that they're right.", "quantities": [{"quantity": "log₁₀ of the precursor's uptake on the first surface over that on the second, at 250 °C", "methods_and_checks": ["Plane-wave PAW DFT, on periodic slabs. Learned potentials quenched any glass and proposed the poses and paths, and r²SCAN+rVV10 refined the lowest, so it gives the structures, bond lengths and charges. The other functionals' energies are single points on those structures, with hybrids only where the slab has a gap. A lower pose or path may exist, and only a few sorts of first reaction were searched. Rates are by transition-state theory, with the precursor at 10 Pa, and some vibrations only estimated. They can't exceed the collisions, so methods that reach that limit agree whatever their barriers. The precursor's uptake is how often an empty site gains it for at least a second. Where the bound molecule stays that long, every collision is assumed to count, less any that a calculated saddle before that state turns back. Otherwise it's the collisions times the chance of its likeliest reaction that leaves its central atom there. It has a range where a product can fall back or carry that atom off, or where the whole molecule, if it ignored its neighbours, would fill most sites but leaves within a second, as the further step that uses that state up takes a second or no time. Where r²SCAN+rVV10 has a by-product leave within that second, its calculated exit is the further step, and gives no range. A method that gives a member such a range has no value for it, so the tallies leave it out, and can overstate the agreement. An H that splits off on a metal is assumed not to return. rev-vdW-DF2 and optB88-vdW are close kin, so their agreement shows little. A star marks what is bound to the surface, and ·H a molecule or ligand that has taken up a hydrogen. This method's transition states missed our check against measurements: r²SCAN+rVV10 put 18 of 19, mostly of small molecules on silicon and metals, lower against the gas than experiments do, and was off by 0.38 eV on average (76% of their mean size, or 3.7 decades in a rate at 250 °C), and rev-vdW-DF2 by 0.30 eV (59%). A second check judged r²SCAN+rVV10's mean errors by pass marks that we fixed beforehand. Its measurements are mostly of small molecules, and its desorptions mostly of weakly bound ones, near 200 K. The 55 free-energy barriers to desorption from metals were 22% off, mostly too high, which passes, but is no better than guessing one value for all (rev-vdW-DF2 was 30% off, mostly too low, and misses). Without Au and Ag r²SCAN+rVV10's error is 32%, which would miss. The 31 on bare oxides and graphite were 18% off, which passes (rev-vdW-DF2 was 29% off, and misses). The 20 prefactors of desorption were 1.5 decades off, mostly too high, which only just passes, but is no better than guessing one value for all. The 16 free-energy barriers to a first reaction on metals were 26% off, mostly too low, which misses (rev-vdW-DF2 was 26% off, mostly too low, and misses). The 14 free-energy barriers to a layer's decomposition on metals were 51% off, mostly too high, which misses, and is no better than guessing one value for all (rev-vdW-DF2 was 50% off, and misses). The worst was four times too high, in a perfect layer that left its fragments no free site, and 3 more layers gave no value. The 10 chances that a precursor reacts at a collision were 4.2 decades off, too high in 8, which misses, and is no better than guessing one value for all (rev-vdW-DF2 was 4.0 decades off, too high in 8, and misses). About half of those references are our estimates from the dose that saturates a face, whereas the calculation is for its best site. The 12 chances that H₂ or CH₄ reacts at a collision with a metal were 1.6 decades off, too high in 12, which passes (rev-vdW-DF2 was 1.0 decades off, too high in 10, and passes). The 43 full layers' densities were 27% off, which misses. On metals the outcome was right for 42 of 43 molecules that react on heating, and 18 of 27 that leave whole, which misses. Another 5 of its slowest cases hadn't ended. No rate was checked for a precursor of Mo, Ru or Hf, on a native oxide, or for any precursor on a layer. Such calculations failed our test of whether they predict a measured selectivity. A kinetic rule, which we fixed beforehand, turned their energies into a call of growth on one surface, on the other, or with no selectivity. It was right for 22 of 50 published cases (44%), where always saying “no selectivity” is right for 25. Of the 25 selective cases it got 6 and had 3 backwards, and it called 9 of the other 25 selective. Where all the functionals agreed it was right for 19 of 38. On 24 further cases it got 11, as does that same guess. This tests the slabs, the energies and that rule together, and says nothing of any one energy's accuracy. The simpler comparisons of rates that are given here weren't tested themselves, and neither they nor the methods' agreement should be read as a forecast of whether or where a film grows. Each surface is one small, ideal patch, which is taken to stay as it is. A rate is that of the most reactive site that was found, however scarce, so a face with few such sites can seem as reactive as one with many. Steps, grain boundaries, dirt, later reactions, the precursor's decomposition in the gas and the growth of nuclei are left out, so a ratio of first steps' rates isn't a film's selectivity."], "members": [{"member": "amorphous Al₂O₃ with 7.2 OH per nm²", "note": "By r²SCAN+rVV10, on bare Si the precursor is taken up by reacting (Si₂H₆ → SiH₂(SiH₃)* + H*), at about 10^4 s⁻¹. On Al₂O₃ the precursor is taken up by reacting (O–H* + Si₂H₆ → O–SiH₃* + SiH₄), at about 10^-4 s⁻¹. Its calculated uptake is at least tenfold faster on bare Si by all 4 methods. Its binding on bare Si has these doubts. Scissions were searched for within a row of dimers. One across the trough between two rows is given only if a pose fell that way, and its top might be lower, as one molecule's was by 0.25 eV. Its reaction on bare Si has these doubts. Its binding on Al₂O₃ has these doubts. One of the face's protons moved to, or well towards, another atom under the bound molecule. The binding includes that, and no barrier to it was searched for.", "r²SCAN+rVV10": 7.8, "rev-vdW-DF2": 8.3, "optB88-vdW": 7.4, "HSE06-D3(BJ)": 6.4}, {"member": "amorphous HfO₂ with 6.7 OH per nm²", "note": "By r²SCAN+rVV10, on bare Si the precursor is taken up by reacting (Si₂H₆ → SiH₂(SiH₃)* + H*), at about 10^4 s⁻¹. On HfO₂ the precursor is taken up by reacting (O–H* + Si₂H₆ → O–SiH₂(SiH₃)* + H₂), at about 10^-2 s⁻¹. Its calculated uptake is at least tenfold faster on bare Si by all 4 methods. Its binding on bare Si has these doubts. Scissions were searched for within a row of dimers. One across the trough between two rows is given only if a pose fell that way, and its top might be lower, as one molecule's was by 0.25 eV. Its reaction on bare Si has these doubts. ", "r²SCAN+rVV10": 5.9, "rev-vdW-DF2": 6.2, "optB88-vdW": 5.2, "HSE06-D3(BJ)": 4.5}, {"member": "amorphous SiO₂ with 4.1 OH per nm²", "note": "By r²SCAN+rVV10, on bare Si the precursor is taken up by reacting (Si₂H₆ → SiH₂(SiH₃)* + H*), at about 10^4 s⁻¹. On SiO₂ the precursor is taken up by reacting (O–H* + Si₂H₆ → O–SiH₂(SiH₃)* + H₂), at about 10^-10 s⁻¹. Its calculated uptake is at least tenfold faster on bare Si by all 4 methods. Its binding on bare Si has these doubts. Scissions were searched for within a row of dimers. One across the trough between two rows is given only if a pose fell that way, and its top might be lower, as one molecule's was by 0.25 eV. Its reaction on bare Si has these doubts. ", "r²SCAN+rVV10": 14.0, "rev-vdW-DF2": 13.3, "optB88-vdW": 12.1, "HSE06-D3(BJ)": 13.8}, {"member": "amorphous Si₂N₂O with 1.7 NH₂, 3.4 OH and 3.4 NH per nm²", "note": "By r²SCAN+rVV10, on bare Si the precursor is taken up by reacting (Si₂H₆ → SiH₂(SiH₃)* + H*), at about 10^4 s⁻¹. On Si₂N₂O the precursor is taken up by reacting (O–H* + Si₂H₆ → O–SiH₂(SiH₃)* + H₂), at about 10^-8 s⁻¹. Its calculated uptake is at least tenfold faster on bare Si by all 4 methods. Its binding on bare Si has these doubts. Scissions were searched for within a row of dimers. One across the trough between two rows is given only if a pose fell that way, and its top might be lower, as one molecule's was by 0.25 eV. Its reaction on bare Si has these doubts. ", "r²SCAN+rVV10": 12.6, "rev-vdW-DF2": 12.0, "optB88-vdW": 11.4, "HSE06-D3(BJ)": 11.9}, {"member": "amorphous Si₃N₄ with 4.3 NH₂ and 4.3 NH per nm²", "note": "By r²SCAN+rVV10, on bare Si the precursor is taken up by reacting (Si₂H₆ → SiH₂(SiH₃)* + H*), at about 10^4 s⁻¹. On Si₃N₄ the precursor is taken up by reacting (N–H* + Si₂H₆ → N–SiH₃* + SiH₄), at about 10^-8 s⁻¹. On Si₃N₄ that reaction may have an easier way than the one that is given, so the rate may be too low. Its calculated uptake is at least tenfold faster on bare Si by all 4 methods. Its binding on bare Si has these doubts. Scissions were searched for within a row of dimers. One across the trough between two rows is given only if a pose fell that way, and its top might be lower, as one molecule's was by 0.25 eV. Its reaction on bare Si has these doubts. Its reaction on Si₃N₄ has these doubts. Another proposed path, which might be lower, came to nothing in DFT. A path with a saddle 0.16 eV lower was passed over, for its poorer product or its other stages.", "r²SCAN+rVV10": 12.3, "rev-vdW-DF2": 11.3, "optB88-vdW": 10.7, "HSE06-D3(BJ)": 10.2}, {"member": "dried amorphous SiO₂, with strained, exposed Si and 1.4 free OH per nm²", "note": "By r²SCAN+rVV10, on bare Si the precursor is taken up by reacting (Si₂H₆ → SiH₂(SiH₃)* + H*), at about 10^4 s⁻¹. On dried SiO₂ the precursor is taken up by reacting (Si₂H₆ → SiH₂(SiH₃)* + H*, opening one of the face's Si–O bonds), at about 10^0 s⁻¹. On dried SiO₂ a reaction whose path wasn't found could be faster. Its calculated uptake is at least tenfold faster on bare Si by all 4 methods. It's over 1 s⁻¹ on both by optB88-vdW and HSE06-D3(BJ). Its binding on bare Si has these doubts. Scissions were searched for within a row of dimers. One across the trough between two rows is given only if a pose fell that way, and its top might be lower, as one molecule's was by 0.25 eV. Its reaction on bare Si has these doubts. Its binding on dried SiO₂ has these doubts. The search for poses also met a reacted state (Si₂H₆ → SiH₃* + SiH₃*) at about -1.9 eV in r²SCAN+rVV10, below the bound molecule and every product on the surface that is given. No path to it is given, so the molecule may be held more firmly than these values and rates suggest.", "r²SCAN+rVV10": 4.5, "rev-vdW-DF2": 4.7, "optB88-vdW": 3.3, "HSE06-D3(BJ)": 3.7}, {"member": "methylated amorphous SiO₂ (a model of SiOCH), with 2.8 Si–CH₃ and 1.4 OH per nm²", "note": "By r²SCAN+rVV10, on bare Si the precursor is taken up by reacting (Si₂H₆ → SiH₂(SiH₃)* + H*), at about 10^4 s⁻¹. On SiOCH the precursor is taken up by reacting (O–H* + Si₂H₆ → O–SiH₂(SiH₃)* + H₂), at under 10^-10 s⁻¹. Its calculated uptake is at least tenfold faster on bare Si by all 4 methods. Its binding on bare Si has these doubts. Scissions were searched for within a row of dimers. One across the trough between two rows is given only if a pose fell that way, and its top might be lower, as one molecule's was by 0.25 eV. Its reaction on bare Si has these doubts. ", "r²SCAN+rVV10": 14.9, "rev-vdW-DF2": 14.3, "optB88-vdW": 13.3, "HSE06-D3(BJ)": 14.3}], "agreement": {"margin": 1.0, "all methods": {"on_each_member's_sign": {"agree": 7, "disagree": 0}, "on_each_pair's_order": {"agree": 17, "disagree": 0, "too_close_to_tell": 4}}, "rev-vdW-DF2 against r²SCAN+rVV10": {"on_each_member's_sign": {"agree": 7, "disagree": 0}, "on_each_pair's_order": {"agree": 19, "disagree": 0, "too_close_to_tell": 2}, "mean_difference": -0.271, "mean_absolute_difference_as_percent_of_the_mean_size": 5.4, "mean_absolute_difference_in_changes_between_members_as_percent_of_their_mean_size": 14.0}, "optB88-vdW against r²SCAN+rVV10": {"on_each_member's_sign": {"agree": 7, "disagree": 0}, "on_each_pair's_order": {"agree": 18, "disagree": 0, "too_close_to_tell": 3}, "mean_difference": -1.23, "mean_absolute_difference_as_percent_of_the_mean_size": 11.9, "mean_absolute_difference_in_changes_between_members_as_percent_of_their_mean_size": 12.8}, "HSE06-D3(BJ) against r²SCAN+rVV10": {"on_each_member's_sign": {"agree": 7, "disagree": 0}, "on_each_pair's_order": {"agree": 18, "disagree": 0, "too_close_to_tell": 3}, "mean_difference": -1.03, "mean_absolute_difference_as_percent_of_the_mean_size": 10.0, "mean_absolute_difference_in_changes_between_members_as_percent_of_their_mean_size": 15.3}}}, {"quantity": "the precursor's binding energy on the first clean surface less that on the second, in eV, which is negative where the first binds it more strongly", "methods_and_checks": ["Plane-wave PAW DFT, on periodic slabs. Learned potentials quenched any glass and proposed the poses and paths, and r²SCAN+rVV10 refined the lowest, so it gives the structures, bond lengths and charges. The other functionals' energies are single points on those structures, with hybrids only where the slab has a gap. A lower pose or path may exist, and only a few sorts of first reaction were searched. This method's transition states missed our check against measurements: r²SCAN+rVV10 put 18 of 19, mostly of small molecules on silicon and metals, lower against the gas than experiments do, and was off by 0.38 eV on average (76% of their mean size, or 3.7 decades in a rate at 250 °C), and rev-vdW-DF2 by 0.30 eV (59%). A second check judged r²SCAN+rVV10's mean errors by pass marks that we fixed beforehand. Its measurements are mostly of small molecules, and its desorptions mostly of weakly bound ones, near 200 K. The 55 free-energy barriers to desorption from metals were 22% off, mostly too high, which passes, but is no better than guessing one value for all (rev-vdW-DF2 was 30% off, mostly too low, and misses). Without Au and Ag r²SCAN+rVV10's error is 32%, which would miss. The 31 on bare oxides and graphite were 18% off, which passes (rev-vdW-DF2 was 29% off, and misses). The 20 prefactors of desorption were 1.5 decades off, mostly too high, which only just passes, but is no better than guessing one value for all. The 16 free-energy barriers to a first reaction on metals were 26% off, mostly too low, which misses (rev-vdW-DF2 was 26% off, mostly too low, and misses). The 14 free-energy barriers to a layer's decomposition on metals were 51% off, mostly too high, which misses, and is no better than guessing one value for all (rev-vdW-DF2 was 50% off, and misses). The worst was four times too high, in a perfect layer that left its fragments no free site, and 3 more layers gave no value. The 10 chances that a precursor reacts at a collision were 4.2 decades off, too high in 8, which misses, and is no better than guessing one value for all (rev-vdW-DF2 was 4.0 decades off, too high in 8, and misses). About half of those references are our estimates from the dose that saturates a face, whereas the calculation is for its best site. The 12 chances that H₂ or CH₄ reacts at a collision with a metal were 1.6 decades off, too high in 12, which passes (rev-vdW-DF2 was 1.0 decades off, too high in 10, and passes). The 43 full layers' densities were 27% off, which misses. On metals the outcome was right for 42 of 43 molecules that react on heating, and 18 of 27 that leave whole, which misses. Another 5 of its slowest cases hadn't ended. No rate was checked for a precursor of Mo, Ru or Hf, on a native oxide, or for any precursor on a layer. These are calculated steps on ideal slabs, and no forecast of whether or where a film grows, even where the methods agree. A rule that we built on such steps called 22 of 50 published cases of selective deposition rightly (44%), where always saying “no selectivity” gets 25."], "members": [{"member": "amorphous Al₂O₃ with 7.2 OH per nm²", "note": "Its binding on bare Si has these doubts. Scissions were searched for within a row of dimers. One across the trough between two rows is given only if a pose fell that way, and its top might be lower, as one molecule's was by 0.25 eV. Its binding on Al₂O₃ has these doubts. One of the face's protons moved to, or well towards, another atom under the bound molecule. The binding includes that, and no barrier to it was searched for.", "r²SCAN+rVV10": 0.04, "rev-vdW-DF2": -0.04, "optB88-vdW": 0.05, "HSE06-D3(BJ)": -0.06}, {"member": "amorphous HfO₂ with 6.7 OH per nm²", "note": "Its binding on bare Si has these doubts. Scissions were searched for within a row of dimers. One across the trough between two rows is given only if a pose fell that way, and its top might be lower, as one molecule's was by 0.25 eV.", "r²SCAN+rVV10": -0.03, "rev-vdW-DF2": -0.1, "optB88-vdW": 0.0, "HSE06-D3(BJ)": -0.05}, {"member": "amorphous SiO₂ with 4.1 OH per nm²", "note": "Its binding on bare Si has these doubts. Scissions were searched for within a row of dimers. One across the trough between two rows is given only if a pose fell that way, and its top might be lower, as one molecule's was by 0.25 eV.", "r²SCAN+rVV10": -0.12, "rev-vdW-DF2": -0.09, "optB88-vdW": 0.03, "HSE06-D3(BJ)": -0.18}, {"member": "amorphous Si₂N₂O with 1.7 NH₂, 3.4 OH and 3.4 NH per nm²", "note": "Its binding on bare Si has these doubts. Scissions were searched for within a row of dimers. One across the trough between two rows is given only if a pose fell that way, and its top might be lower, as one molecule's was by 0.25 eV.", "r²SCAN+rVV10": -0.16, "rev-vdW-DF2": -0.18, "optB88-vdW": -0.1, "HSE06-D3(BJ)": -0.25}, {"member": "amorphous Si₃N₄ with 4.3 NH₂ and 4.3 NH per nm²", "note": "Its binding on bare Si has these doubts. Scissions were searched for within a row of dimers. One across the trough between two rows is given only if a pose fell that way, and its top might be lower, as one molecule's was by 0.25 eV.", "r²SCAN+rVV10": -0.14, "rev-vdW-DF2": -0.14, "optB88-vdW": -0.08, "HSE06-D3(BJ)": -0.18}, {"member": "dried amorphous SiO₂, with strained, exposed Si and 1.4 free OH per nm²", "note": "Its binding on bare Si has these doubts. Scissions were searched for within a row of dimers. One across the trough between two rows is given only if a pose fell that way, and its top might be lower, as one molecule's was by 0.25 eV. Its binding on dried SiO₂ has these doubts. The search for poses also met a reacted state (Si₂H₆ → SiH₃* + SiH₃*) at about -1.9 eV in r²SCAN+rVV10, below the bound molecule and every product on the surface that is given. No path to it is given, so the molecule may be held more firmly than these values and rates suggest.", "r²SCAN+rVV10": -0.13, "rev-vdW-DF2": -0.12, "optB88-vdW": 0.0, "HSE06-D3(BJ)": -0.18}, {"member": "methylated amorphous SiO₂ (a model of SiOCH), with 2.8 Si–CH₃ and 1.4 OH per nm²", "note": "Its binding on bare Si has these doubts. Scissions were searched for within a row of dimers. One across the trough between two rows is given only if a pose fell that way, and its top might be lower, as one molecule's was by 0.25 eV.", "r²SCAN+rVV10": -0.23, "rev-vdW-DF2": -0.18, "optB88-vdW": -0.07, "HSE06-D3(BJ)": -0.27}], "agreement": {"margin": 0.05, "all methods": {"on_each_member's_sign": {"agree": 3, "disagree": 0, "too_close_to_tell": 4}, "on_each_pair's_order": {"agree": 7, "disagree": 0, "too_close_to_tell": 14}}, "rev-vdW-DF2 against r²SCAN+rVV10": {"on_each_member's_sign": {"agree": 5, "disagree": 0, "too_close_to_tell": 2}, "on_each_pair's_order": {"agree": 9, "disagree": 0, "too_close_to_tell": 12}, "mean_difference": -0.0114, "mean_absolute_difference_as_percent_of_the_mean_size": 30.6, "mean_absolute_difference_in_changes_between_members_as_percent_of_their_mean_size": 56.9}, "optB88-vdW against r²SCAN+rVV10": {"on_each_member's_sign": {"agree": 3, "disagree": 0, "too_close_to_tell": 4}, "on_each_pair's_order": {"agree": 8, "disagree": 0, "too_close_to_tell": 13}, "mean_difference": 0.0857, "mean_absolute_difference_as_percent_of_the_mean_size": 70.6, "mean_absolute_difference_in_changes_between_members_as_percent_of_their_mean_size": 69.7}, "HSE06-D3(BJ) against r²SCAN+rVV10": {"on_each_member's_sign": {"agree": 5, "disagree": 0, "too_close_to_tell": 2}, "on_each_pair's_order": {"agree": 13, "disagree": 0, "too_close_to_tell": 8}, "mean_difference": -0.0571, "mean_absolute_difference_as_percent_of_the_mean_size": 47.1, "mean_absolute_difference_in_changes_between_members_as_percent_of_their_mean_size": 33.0}}}]}